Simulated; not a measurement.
{"formula": "Ti8RhPd3", "space_group": "P4/mmm", "property": "relaxed structure and formation energy", "method": {"name": "r²SCAN", "program": "dft", "known_error": "On alloys and other crystals with few anions or none in our tests, it missed measured formation enthalpies by 0.05 eV per atom and volumes by 1.5% on average. Its competing phases and elements may have used any of our builds. Put on one zero, their energies agreed within 0.13 meV per atom in nine of ten, but about one magnetic run in fifty ended in another state."}, "notes": ["A learned potential took the relaxation's first steps, and DFT finished it. No distortion of lower symmetry was looked for, except any that an order of spins or orbitals brings, so the crystal may be unstable against one.", "The hull is built from a list of measured and predicted phases of these elements, in the same method. Most of those were relaxed by a learned potential and then loosely by DFT, which in a few left the potential's cell as it was.", "In our tests the cohesive energies of 22 transition metals missed by 0.4 eV per atom on average, and a compound carries its elements' errors in proportion.", "The states at the Fermi level are averaged over about 0.1 eV.", "A label such as Ti1 counts that element's sites, in the structure's order.", "The formation energy is relative to ω-Ti (lower in r²SCAN than its usual form), fcc Rh and fcc Pd (ferromagnetic in r²SCAN, unlike the real metal; the moments lower that metal by about 10 meV per Pd atom).", "Our list of phases has no other structure of this formula, so none was compared."], "values": {"formation_energy_eV_per_atom": -0.502, "energy_above_hull_meV_per_atom": 4, "cohesive_energy_eV_per_atom": 5.1, "band_gap_eV": 0.0, "states_at_fermi_level_per_eV_per_atom": 0.61, "unenhanced_sommerfeld_coefficient_mJ_per_K2_per_mol_of_atoms": 1.43, "density_g_per_cm3": 7.07, "volume_Å3_per_atom": 15.75, "magnetic_order": "none", "dimensions_of_bonding": 3, "is_polar": false, "nearest_neighbours_Å": {"Ti–Rh": 2.69, "Ti–Pd": 2.73}, "neighbours": {"Ti1": "4 Pd at 2.73 Å, 9 Ti (4 at 2.78, 4 at 3.08 and 1 at 3.28 Å) and 1 Rh at 3.29 Å", "Ti2 and Ti4": "4 Pd at 2.73 Å and 9 Ti at 2.78 to 3.28 Å", "Ti3": "4 Rh at 2.69 Å and 9 Ti (4 at 2.78, 4 at 3.08 and 1 at 3.14 Å)", "Rh": "10 Ti (8 at 2.69 and 2 at 3.29 Å) and 4 Rh at 3.08 Å", "Pd1 and Pd2": "8 Ti at 2.73 Å and 4 Pd at 3.08 Å"}, "lowest_mixture_of_other_formulas": [{"formula": "Ti2Pd", "space_group": "I4/mmm", "share_of_atoms": 0.75, "formation_energy_eV_per_atom": -0.453, "structure_is_from": "the Materials Project"}, {"formula": "Ti2Rh", "space_group": "I4/mmm", "share_of_atoms": 0.25, "formation_energy_eV_per_atom": -0.667, "structure_is_from": "the Materials Project"}], "energy_above_that_mixture_meV_per_atom": 4}, "structure": {"cell": {"a": 3.084, "c": 19.877}, "sites": [["Ti", "2g", 0, 0, 0.1656], ["Ti", "2g", 0, 0, 0.3308], ["Ti", "2h", 0.5, 0.5, 0.0791], ["Ti", "2h", 0.5, 0.5, 0.4174], ["Rh", "1a", 0, 0, 0], ["Pd", "1b", 0, 0, 0.5], ["Pd", "2h", 0.5, 0.5, 0.2481]], "relaxed_in": "r²SCAN", "before_relaxation": {"source": "a guess, made by putting other elements into another crystal's structure, and relaxing or resizing it with learned potentials", "space_group": "P4/mmm", "cell": {"a": 3.098, "c": 19.709}, "sites": [["Ti", "2g", 0, 0, 0.1654], ["Ti", "2g", 0, 0, 0.3307], ["Ti", "2h", 0.5, 0.5, 0.0785], ["Ti", "2h", 0.5, 0.5, 0.4174], ["Rh", "1a", 0, 0, 0], ["Pd", "1b", 0, 0, 0.5], ["Pd", "2h", 0.5, 0.5, 0.2482]]}}, "notes_on_the_results": {"notes": ["The relaxed crystal is itself among the listed phases, one built by analogy with a form of Zr₈Pd₃Ag.", "No lower state came from starting with parallel or opposed spins."]}, "run_times": {"relaxation_and_ground_state": ["The learned potential PET-MAD, first guess at the structure, which DFT may not use (12 atoms): 16 s on 4 vCPUs (AMD EPYC).", "r²SCAN single point, 12 runs (12 atoms): from 9 s (162 k-points, light settings) to 25 s (162 k-points, spin-polarised, light settings) on 4 vCPUs (AMD EPYC), summing to 3.8 min.", "r²SCAN single point (24 atoms, 98 k-points, spin-polarised, light settings): 26 s on 16 vCPUs (AMD EPYC).", "r²SCAN relaxation, 2 runs (12 atoms, 5 steps): 13 s (196 k-points) and 18 s (512 k-points) on 16 vCPUs (AMD EPYC).", "r²SCAN single point with band energies (12 atoms, 242 k-points, bands at 147 k-points): 17 s on 16 vCPUs (AMD EPYC).", "Together these used 36 vCPU-minutes."]}}